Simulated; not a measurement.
{"formula": "Ce3Hf2ZrP6", "space_group": "C2/m", "property": "Bader charges", "method": {"name": "r²SCAN, with Bader's analysis of the density", "program": "our DFT code", "known_error": "In our tests on over 100 crystals, our DFT code's and VASP's mean charges of an element differed by 0.01 e in the median, and by about 0.3 e at most, in perchlorates, where our DFT code's match a calculation with all the electrons."}, "notes": ["A Bader charge is not an oxidation state: in a salt it's usually smaller, and in an alloy it also counts how the atoms share the space.", "Our own script averages the atoms' charges, and gives any maximum of the density on a bond between two like atoms of a non-metal or metalloid to those atoms.", "The values leave out spin–orbit coupling.", "The remaining notes are on the crystal's structure and ground state.", "r²SCAN leaves the 4f electron of trivalent Ce at the Fermi level, which can make an insulator a metal. A partly filled 4f shell has several states in r²SCAN, and a calculation can end in one that is up to 0.1 eV per atom above the lowest.", "r²SCAN can give a metal moments that are too large, or that the real one lacks, and can choose the wrong order."], "caution": "Some of these results are doubtful; see the notes after them.", "structure": {"cell": {"a": 6.729, "b": 11.685, "c": 6.893, "beta": 109.12}, "sites": [["Ce", "2a", 0, 0, 0], ["Ce", "4g", 0, 0.3342, 0], ["Hf", "4h", 0, 0.1669, 0.5], ["Zr", "2d", 0, 0.5, 0.5], ["P", "4i", 0.2382, 0, 0.7221], ["P", "8j", 0.2426, 0.3321, 0.7228]], "relaxed_in": "r²SCAN", "starting_structure": "a calculated one from the Alexandria database"}, "values": {"mean_charges_e": null}, "ground_state": {"method": "r²SCAN", "program": "our DFT code", "energy_above_hull_meV_per_atom": 11, "magnetic_order": "ferromagnetic", "kind_of_order_is_decided_in_this_method": false}, "notes_on_the_results": {"notes": ["A run for this analysis departs from the ground state's: a moment differs by 1.62 μB. So one of the two isn't converged, or they are in different states. For that reason its figures, which follow, don't count as the crystal's values.", "Bader charges, in e, as each element's mean: Ce +1.56, Hf +1.87, Zr +1.80 and P −1.70.", "The atoms' regions have mean volumes, in Å³, of: Ce 20.1, Hf 13.9, Zr 14.1 and P 25.7.", "The remaining notes are on the crystal's structure and ground state.", "The magnetic order is undecided, since the lowest states are too close to rank with confidence.", "A distortion to a lower symmetry strains the crystal by up to 0.2%, which is averaged out in the structure that is given."]}, "run_times": {"this_property": ["Our DFT code, r²SCAN single point with Bader charges, with its SCF unconverged (24 atoms, 180 k-points, spin-polarised): 14 min on 16 vCPUs (Intel Xeon).", "Our DFT code, r²SCAN single point with Bader charges (24 atoms, 180 k-points, spin-polarised): 69 min on 32 vCPUs (Intel Xeon).", "Together these used 41 vCPU-hours."]}}